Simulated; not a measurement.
{"formula": "Pt(NH3)2Cl2", "space_group": "P-1", "property": "band gap under pressure", "method": {"name": "r²SCAN+rVV10, from cells of slightly less and more volume with the shape and atoms relaxed, at 0 K", "program": "dft", "known_error": "In our tests of r²SCAN on nine mostly stiff crystals without moments, the gap's dE/d ln V was on average 1.0 eV from the measured one and its dE/dP 7 meV per GPa, though a soft crystal's error per GPa can be many times that."}, "notes": ["Its molecules, chains or layers are only weakly bound to one another, so the modulus, and any slope per GPa, is rough.", "The slopes leave out spin–orbit coupling, which can change them."], "caution": "Some of these results are doubtful; see the notes after them.", "values": {"gap_slope_with_pressure_meV_per_GPa": -40.4, "gap_slope_with_log_volume_eV": 0.8, "least_direct_gap_slope_with_log_volume_eV": 0.8, "hydrostatic_bulk_modulus_GPa": 19.7}, "structure": {"cell": {"a": 6.207, "b": 6.444, "c": 6.675, "alpha": 69.31, "beta": 83.55, "gamma": 87.45}, "sites": [["Pt", "2i", 0.0292, -0.009, 0.2477], ["N", "2i", 0.1326, 0.2966, 0.6977], ["N", "2i", 0.2553, 0.8347, 0.7842], ["H", "2i", 0.0264, 0.4163, 0.7161], ["H", "2i", 0.2118, 0.3539, 0.546], ["H", "2i", 0.2376, 0.6839, 0.9053], ["H", "2i", 0.2433, 0.2758, 0.8053], ["H", "2i", 0.305, 0.8074, 0.6439], ["H", "2i", 0.3793, 0.9138, 0.8158], ["Cl", "2i", 0.2136, 0.318, 0.184], ["Cl", "2i", 0.3503, 0.787, 0.2958]], "relaxed_in": "r²SCAN+rVV10", "starting_structure": "a calculated one from the Materials Cloud three-dimensional crystals database, as copied in the data set Massive Atomic Diversity"}, "ground_state": {"method": "r²SCAN+rVV10", "program": "dft", "energy_above_hull_meV_per_atom": 44, "band_gap_eV": 1.96, "band_gap_with_spin_orbit_eV": 1.88, "magnetic_order": "none"}, "notes_on_the_results": {"notes": ["With 2% less and more volume (steps of 0.02 in ln V), and the shape and atoms relaxed, the pressure changes by +0.42 and −0.37 GPa, which is a bulk modulus of 19.7 GPa. Each 1% of volume changes a by 0.23%, b by 0.35% and c by 0.32%, and the angles too.", "The r²SCAN+rVV10 gap changes by −13 meV when squeezed and by +19 meV when stretched, so dE/d ln V is 0.80 eV and dE/dP is −40.4 meV per GPa.", "The gap stays direct, so the least direct gap has nearly the same slope.", "A slope of under 1 eV in the volume is within the method's error, so even its sign is unsure.", "The remaining notes are on the crystal's structure and ground state.", "In our tests on crystals of molecules, so narrow a gap in r²SCAN+rVV10 was typically 25 to 40% narrower than HSE06's."]}, "run_times": {"this_property": ["r²SCAN+rVV10 relaxation in a fixed cell, 11 runs (22 atoms, 150 k-points): from 7 s (1 step) to 43 s (4 steps) on 16 vCPUs, summing to 3.8 min.", "r²SCAN+rVV10 single point with band energies, 3 runs (22 atoms, 36 k-points): from 6 s (bands at 78 k-points) to 17 s (bands at 70 k-points) on 16 vCPUs, summing to 36 s.", "Together these used 70 vCPU-minutes."]}}